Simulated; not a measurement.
{"formula": "Cs2SrCeO4", "space_group": "P2/m", "property": "spin–orbit splittings at the band edges", "method": {"name": "r²SCAN with spin–orbit coupling", "program": "dft", "known_error": "In our tests on 11 semiconductors with no atom heavier than tellurium, r²SCAN's split-off energies were typically 5% under the measured ones (in Carrier and Wei, arXiv:cond-mat/0403409), while its gaps are usually too narrow, and its spin splittings have had only one test against measurement (Sakano et al., arXiv:1205.3005)."}, "notes": ["The bands, and so the gap, were made self-consistent with spin–orbit coupling, with no atom moved.", "The crystal has an inversion, which with time reversal keeps every level twofold, so no band's spins are split.", "Coordinates of k are in the reciprocal axes of the conventional cell.", "The remaining notes are on the crystal's structure and ground state.", "The gap in r²SCAN is typically 20 to 30% too narrow, by our tests."], "caution": "Some of these results are doubtful; see the notes after them.", "structure": {"cell": {"a": 6.39, "b": 3.703, "c": 7.182, "beta": 107.66}, "sites": [["Cs", "1a", 0, 0, 0], ["Cs", "1e", 0.5, 0.5, 0], ["Sr", "1f", 0, 0.5, 0.5], ["Ce", "1g", 0.5, 0, 0.5], ["O", "2m", 0.2623, 0, 0.6663], ["O", "2n", 0.2976, 0.5, 0.3282]], "relaxed_in": "r²SCAN", "starting_structure": "a calculated one from the Alexandria database"}, "values": {"r²SCAN_gap_without_the_coupling_eV": 2.37, "r²SCAN_gap_with_the_coupling_eV": 2.29, "valence_top_at": "Γ", "conduction_bottom_at": "zone-boundary point k = (0, 0, 0.5)", "valence_spin_splitting_meV": 0, "valence_spin_splitting_coefficient_α_eV_Å": 0, "conduction_spin_splitting_meV": 0, "conduction_spin_splitting_coefficient_α_eV_Å": 0}, "ground_state": {"method": "r²SCAN", "program": "dft", "energy_above_hull_meV_per_atom": 0, "magnetic_order": "none"}, "notes_on_the_results": {"notes": ["Without the coupling, the valence edge at Γ has three levels within 314 meV. With it, the second pair of levels there lies 274 meV lower than the first, and the third 399 meV lower. The closest fit to one threefold level has a split-off energy of 166 meV. That doesn't count as a value, since levels so far apart may be unrelated, and fit by chance.", "Without the coupling, the conduction edge at the zone-boundary point k = (0, 0, 0.5) has three levels within 336 meV. With it, the second pair of levels there lies 268 meV higher than the first, and the third 420 meV higher. The closest fit to one threefold level has a split-off energy of 236 meV. That doesn't count as a value, since they may be unrelated f levels of Ce."]}, "run_times": {"this_property": ["r²SCAN+SOC single point with band energies (8 atoms, 54 k-points, with a search for the band edges over many further k-points): 13 s on 16 vCPUs (Intel Xeon)."]}}